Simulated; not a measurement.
{"formula": "La3Ni2IrZn3", "space_group": "P-62m", "property": "plasma frequency and Fermi velocity", "method": {"name": "r²SCAN", "program": "The DFT code and BoltzTraP2 26.3.1", "known_error": "In our tests on 28 metals, its plasma frequencies missed the measured ones by 13% in the median and were mostly too high, most of all in the magnets Fe and FeSn, at 1.7 and 2.6 times the measured."}, "notes": ["BoltzTraP2 interpolated the bands from 1495 irreducible k-points. The sums over the Fermi surface are at 300 K, without spin–orbit coupling. The plasma frequency is Drude's, unscreened. All electrons are taken to have one mean free path λ, which isn't calculated. Correlations that make electrons heavier are left out."], "values": {"plasma_frequency_eV": 3.35, "rms_fermi_velocity_1e5_m_per_s": 3.83, "resistivity_times_mean_free_path_1e-16_ohm_m2": 18.0, "lowest_plasma_frequency_eV": 3.13, "highest_plasma_frequency_eV": 3.74, "resistivity_times_mean_free_path_along_best_axis_1e-16_ohm_m2": 14.2, "resistivity_times_mean_free_path_along_worst_axis_1e-16_ohm_m2": 20.9}, "structure": {"cell": {"a": 7.249, "c": 4.001}, "sites": [["La", "3f", 0.4169, 0, 0], ["Ni", "2d", "1/3", "2/3", 0.5], ["Ir", "1a", 0, 0, 0], ["Zn", "3g", 0.7668, 0, 0.5]], "relaxed_in": "r²SCAN", "starting_structure": "a calculated one from the Open Quantum Materials Database"}, "ground_state": {"method": "r²SCAN", "program": "dft", "energy_above_hull_meV_per_atom": 65, "magnetic_order": "none"}, "notes_on_the_results": {"notes": ["The plasma frequency is 3.13 eV in the ab plane and 3.74 along c, with a root mean square of 3.35. On their own k-mesh, these sums have 0.59 states per eV and atom at the Fermi level.", "The resistivity times λ is 20.9 × 10⁻¹⁶ Ω m² in the ab plane and 14.2 along c, with a harmonic mean of 18.0."]}, "run_times": {"this_property": ["r²SCAN single point with band energies, 2 runs (9 atoms, 360 k-points): 28 s (bands at 56 k-points) and 31 s (bands at 108 k-points) on 4 vCPUs (AMD EPYC).", "r²SCAN single point with band energies, 7 runs (9 atoms, 360 k-points): from 18 s (bands at 252 k-points) to 66 s (bands at 1,495 k-points) on 16 vCPUs (AMD EPYC), summing to 3.6 min.", "BoltzTraP2, band interpolation and Boltzmann transport, 5 runs (9 atoms): from 4 s (7 bands, 108 irreducible k-points) to 22 s (7 bands, 1,495 irreducible k-points) on 4 vCPUs (AMD EPYC), summing to 41 s.", "Together these used 65 vCPU-minutes."]}}